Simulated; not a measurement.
{"film": "amorphous In–Ga oxide (In:Ga = 3:1)", "defect": "an oxygen vacancy", "method": "Plane-wave PAW DFT in VASP 6.6.1, with the potentials In_d, Ga_d_GW, Zn, O and H, at 450 eV, in a periodic amorphous cell of about 72 metal atoms, made self-consistent at the one k-point (¼, ¼, ¼). Each run begins with a rough one in PBEsol, which in a charged cell gives a BRMIX warning, as it starts from neutral atoms. Every run is a single point at a structure that r²SCAN relaxed in our DFT code, in a cell that a learned potential had quenched. A defect's structure is a minimum from a search about one site. It needn't be the lowest there, nor its charge the stable one. The cell has one defect for about 100 O, and a uniform background cancels any charge. Its O are matched to the perfect film's by the least movement, which also names any vacant site, and a distance from the defect is from the nearest of that site and its H. The O K edge is the absorption of X-rays by one O's 1s electron, in the dipole approximation, as the mean of three polarisations. The cell is made self-consistent, without spin, with a whole 1s electron or half of one taken from that O and from the cell, in the meta-GGA r²SCAN or LAK. With that density held, the empty levels are found at four special k-points. A line's energy is its level, plus the cost in total energy of the whole hole in the same functional, plus one constant for each method, which puts crystalline ZnO's highest peak at 537.6 eV, the median of seven published spectra, which span 1.1 eV. Lines are Gaussians, 1 eV wide at half height, and there are no vibrations or excitations of a second electron. Everything is for 528 to 548 eV. The edge is where the cross-section first reaches 0.25 Mb, the mean energy is weighted by it, and a peak is a maximum that stands out by 3% of the highest. An initial-state shift is the depth of r²SCAN's 1s level with no hole, less the mean in the perfect cell. For that, the levels of the half of the atoms that lie furthest from the defect are aligned with the perfect cell's. The O is the hydroxyl's, or at a vacancy the one within 4 Å whose level the vacancy changes most, up or down. It's compared with the O at the same site of the perfect film. A film's spectrum would be the mean over all its O. In, Ga and Zn count as bonded to O within 2.65, 2.35 and 2.5 Å, and to H within 2.45, 2.2 and 2.25, and H to O within 1.3.", "film's_making": "The film is modelled by 8 cubic, periodic and stoichiometric cells of 180 atoms, with no surface and no hydrogen of their own. A learned potential cooled each from a melt, at 10 K/ps from 1,900 to 700 K, at no pressure. r²SCAN relaxed the cells to zero pressure, though a cube keeps a shear stress of about 1 GPa, and aged them: it put a vacancy (neutral, and +2) or a proton at each O, or a hydride beside each metal atom, relaxed, undid that and relaxed again, and kept any form that was over 0.04 eV lower with no O–O or metal–metal bond. A wider search can still find lower ones. A sputtered or ALD film isn't made so, and its structure may differ.", "known_errors": "At three sites in r²SCAN with a whole hole, a 3×3×3 mesh in place of the four k-points changed the cross-section by 1% on average, and moved the edge and peaks by at most 0.1 eV, though a faint peak can come or go. No larger cell was tried, and no second code has repeated a spectrum.", "lab_check": "Six measured peaks of crystalline β-Ga₂O₃, In₂O₃ and Mg(OH)₂ were compared with our nearest ones. On the scale that we had fixed beforehand, from the highest peaks of ZnO and MgO, r²SCAN's with a whole hole were 1.0 eV off on average, or 30% of the peaks' spacing, which misses our bar of 15%. That matched different peaks of MgO, so after seeing the spectra we set the scale here on ZnO alone. On it the miss is 0.5 eV (15%) with a whole hole in either functional, which is no fresh test. Half a hole does as well on the oxides, but gives no separate first peak in the hydroxide. The heights weren't checked, and we found no measured spectrum of a film like these or of a defect.", "series": "O K edges: oxygen vacancies in amorphous In–Ga oxide (In:Ga = 3:1)", "cell": {"name": "cell 1, site 148", "atoms_with_no_defect": "In54 Ga18 O108", "side_Å": 13.27, "film's_density_g/cm³": 6.51}, "charge": "0", "metals_about_the_vacant_site_in_the_perfect_film": "InGa2", "atoms_within_4_Å_of_the_defect_or_described_below,_by_their_numbers_in_this_cell,_xyz_in_Å": "the vacant site: 0.00 0.00 0.00; Ga 60: 1.78 -0.01 0.90; In 37: -0.54 0.99 1.68; O 142: 0.08 1.43 -2.01; O 147: 1.83 -1.87 0.07; Ga 63: -0.50 -0.21 -2.63; O 126: 2.70 0.77 -0.53; O 149: -2.13 2.00 0.56; O 115: -1.38 -1.80 -2.01; Ga 58: 1.80 2.08 -1.68; O 74: 1.09 -1.13 -2.89; O 75: -3.31 -0.39 0.84; O 97: 2.05 1.46 2.34; In 16: -3.16 -1.03 -1.14; O 111: -2.39 0.56 -2.52; In 19: 0.52 -3.35 1.02; O 125: 0.47 -2.08 2.83; O 108: -1.73 0.20 3.27; In 0: -2.46 2.37 -1.44; O 172: -1.56 -3.36 0.45; O 77: 3.00 -0.94 2.19; In 26: 2.12 -2.64 -1.90; O 104: -0.70 2.87 2.61; O 162: 2.08 3.38 -0.31", "about_this_form": ["In r²SCAN this form's highest filled level lies 0.3 to 0.7 eV under the conduction edge. "], "O": "atom 115", "is": "the most changed O within 4 Å", "neighbours_(and_how_many_O_each_metal_has)": "Ga at 1.91 Å (5 O), Ga at 1.93 Å (5 O), In at 2.13 Å (5 O)", "from_the_defect_Å": 3.03, "in_the_perfect_film": "Ga at 1.92 Å (5 O), Ga at 1.95 Å (5 O), In at 2.11 Å (5 O)", "moved_from_there_Å": 0.05, "initial-state_shift_in_r²SCAN_eV": -0.04, "of_which_the_change_from_the_perfect_film_eV": 0.26, "absorption_in_the_perfect_film": {"cross-section_in_Mb_at_every_0.5_eV_from_528_eV": {"r²SCAN, whole hole": "0.00 0.00 0.00 0.00 0.01 0.03 0.08 0.20 0.35 0.51 0.77 0.98 0.93 0.88 0.86 0.75 0.58 0.47 0.48 0.52 0.53 0.50 0.50 0.63 0.72 0.72 0.70 0.66 0.65 0.62 0.54 0.51 0.52 0.49 0.47 0.45 0.40 0.35 0.31 0.30 0.30", "r²SCAN, half a hole": "0.00 0.00 0.00 0.01 0.03 0.06 0.14 0.25 0.35 0.49 0.68 0.87 1.00 1.06 0.99 0.83 0.66 0.59 0.62 0.63 0.58 0.52 0.59 0.73 0.83 0.87 0.82 0.81 0.82 0.71 0.64 0.65 0.64 0.61 0.60 0.55 0.48 0.42 0.38 0.37 0.36", "LAK, whole hole": "0.00 0.00 0.00 0.00 0.01 0.04 0.09 0.21 0.35 0.51 0.78 0.96 0.89 0.83 0.83 0.74 0.55 0.44 0.46 0.49 0.50 0.47 0.48 0.60 0.69 0.69 0.66 0.64 0.64 0.63 0.55 0.51 0.50 0.48 0.46 0.44 0.39 0.34 0.31 0.29 0.29"}, "peaks_in_eV_(and_Mb)": {"r²SCAN, whole hole": "533.6 (0.99), 537.8 (0.53), 540.2 (0.73)", "r²SCAN, half a hole": "534.5 (1.06), 537.4 (0.63), 540.4 (0.87)", "LAK, whole hole": "533.5 (0.97), 537.9 (0.50), 540.2 (0.69)"}, "edge_eV": {"r²SCAN, whole hole": 531.67, "r²SCAN, half a hole": 531.52, "LAK, whole hole": 531.64}, "mean_energy_eV": {"r²SCAN, whole hole": 538.91, "r²SCAN, half a hole": 539.15, "LAK, whole hole": 538.91}}, "absorption_with_the_defect": {"cross-section_in_Mb_at_every_0.5_eV_from_528_eV": {"r²SCAN, whole hole": "0.00 0.00 0.00 0.00 0.00 0.02 0.06 0.15 0.28 0.43 0.72 1.06 1.16 0.98 0.80 0.72 0.62 0.53 0.53 0.56 0.57 0.58 0.58 0.61 0.63 0.66 0.70 0.66 0.60 0.57 0.51 0.41 0.37 0.39 0.39 0.40 0.45 0.47 0.44 0.42 0.39", "r²SCAN, half a hole": "0.00 0.00 0.00 0.00 0.01 0.04 0.10 0.19 0.29 0.41 0.61 0.86 1.13 1.17 1.01 0.84 0.72 0.66 0.66 0.66 0.66 0.64 0.66 0.69 0.72 0.81 0.86 0.82 0.77 0.71 0.59 0.51 0.49 0.47 0.47 0.52 0.55 0.53 0.52 0.48 0.44", "LAK, whole hole": "0.00 0.00 0.00 0.00 0.00 0.02 0.06 0.15 0.28 0.45 0.74 1.06 1.13 0.92 0.75 0.70 0.60 0.50 0.49 0.52 0.53 0.54 0.54 0.57 0.61 0.64 0.67 0.65 0.59 0.56 0.51 0.42 0.38 0.39 0.39 0.41 0.45 0.46 0.43 0.41 0.38"}, "peaks_in_eV_(and_Mb)": {"r²SCAN, whole hole": "533.9 (1.16), 541.0 (0.70), 546.3 (0.47)", "r²SCAN, half a hole": "534.3 (1.19), 541.0 (0.86), 545.9 (0.55)", "LAK, whole hole": "533.8 (1.15), 541.1 (0.68), 546.3 (0.47)"}, "edge_eV": {"r²SCAN, whole hole": 531.9, "r²SCAN, half a hole": 531.8, "LAK, whole hole": 531.88}, "mean_energy_eV": {"r²SCAN, whole hole": 538.95, "r²SCAN, half a hole": 539.19, "LAK, whole hole": 538.96}}, "change_from_the_perfect_film_eV": {"edge": {"r²SCAN, whole hole": 0.23, "r²SCAN, half a hole": 0.28, "LAK, whole hole": 0.24}, "mean energy": {"r²SCAN, whole hole": 0.04, "r²SCAN, half a hole": 0.04, "LAK, whole hole": 0.05}}, "run_times": ["r²SCAN ground state, with core levels and field gradients, in VASP, 2 runs (179 to 180 atoms): 640 to 720 s each on 16 vCPUs (Intel Xeon).", "r²SCAN single point with a core hole, and its absorption at that density, in VASP, 2 runs (179 to 180 atoms): 2,507 to 2,583 s each on 16 vCPUs (AMD EPYC, Intel Xeon).", "r²SCAN single point with half a core hole, and its absorption at that density, in VASP, 2 runs (179 to 180 atoms): 2,762 to 2,804 s each on 16 vCPUs (AMD EPYC).", "LAK single point with a core hole, and its absorption at that density, in VASP, 2 runs (179 to 180 atoms): 2,966 to 3,450 s each on 16 vCPUs (AMD EPYC).", "LAK ground state, with core levels and field gradients, in VASP, 2 runs (179 to 180 atoms): 809 to 821 s each on 16 vCPUs (Intel Xeon)."]}